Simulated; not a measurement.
{"formula": "YMg2Au2Ga2", "space_group": "R-3m", "property": "relaxed structure and formation energy", "method": {"name": "r²SCAN", "program": "our DFT code", "known_error": "On alloys and other crystals with few anions or none in our tests, it missed measured formation enthalpies by 0.05 eV per atom and volumes by 1.5% on average. Its competing phases and elements may have used any of our builds. Put on one zero, their energies agreed within 0.13 meV per atom in nine of ten, but about one magnetic run in fifty ended in another state."}, "notes": ["A learned potential took the relaxation's first steps, and DFT finished it. No distortion of lower symmetry was looked for, except any that an order of spins or orbitals brings, so the crystal may be unstable against one.", "The values with spin–orbit coupling rest on a further run, with no atom moved. All the others leave it out. In our tests on six compounds, our DFT code and VASP differed by 0.01 eV per atom on average in the coupling's effect on the formation energy.", "The hull is built from a list of measured and predicted phases of these elements, in the same method. Most of those were relaxed by a learned potential and then loosely by DFT, which in a few left the potential's cell as it was.", "In our tests the cohesive energies of 22 transition metals missed by 0.4 eV per atom on average, and a compound carries its elements' errors in proportion.", "The states at the Fermi level are averaged over about 0.1 eV.", "The formation energy is relative to hcp Y (ferromagnetic in r²SCAN, unlike the real metal; the moments lower that metal by about 40 meV per Y atom), hcp Mg, fcc Au and α-Ga.", "Our list of phases has no other structure of this formula, so none was compared."], "values": {"formation_energy_eV_per_atom": -0.617, "energy_above_hull_meV_per_atom": 63, "cohesive_energy_eV_per_atom": 3.48, "band_gap_eV": 0.0, "states_at_fermi_level_per_eV_per_atom": 0.51, "unenhanced_sommerfeld_coefficient_mJ_per_K2_per_mol_of_atoms": 1.21, "density_g_per_cm3": 7.99, "volume_Å3_per_atom": 19.93, "magnetic_order": "none", "formation_energy_with_spin_orbit_eV_per_atom": -0.644, "band_gap_with_spin_orbit_eV": 0.0, "states_at_fermi_level_with_spin_orbit_per_eV_per_atom": 0.51, "dimensions_of_bonding": 3, "is_polar": false, "nearest_neighbours_Å": {"Au–Ga": 2.58, "Mg–Au": 2.83, "Y–Ga": 3.09}, "neighbours": {"Y": "6 Ga at 3.09 Å, 2 Mg at 3.29 Å and 6 Au at 3.30 Å", "Mg": "4 Au at 2.83 Å, 3 Ga at 2.99 Å, 3 Mg at 3.03 Å and 1 Y at 3.29 Å", "Au": "3 Ga at 2.58 Å, 4 Mg at 2.83 Å and 3 Y at 3.30 Å", "Ga": "3 Au at 2.58 Å, 3 Mg at 2.99 Å and 3 Y at 3.09 Å"}, "lowest_mixture_of_other_formulas": [{"formula": "MgAu", "space_group": "Pm-3m", "share_of_atoms": 0.571, "formation_energy_eV_per_atom": -0.61, "structure_is_from": "the Materials Project"}, {"formula": "YGa2", "space_group": "P6/mmm", "share_of_atoms": 0.429, "formation_energy_eV_per_atom": -0.773, "structure_is_from": "the Materials Project"}], "energy_above_that_mixture_meV_per_atom": 63}, "structure": {"cell": {"a": 4.431, "c": 24.609}, "sites": [["Y", "3a", 0, 0, 0], ["Mg", "6c", 0, 0, 0.1338], ["Au", "6c", 0, 0, 0.2489], ["Ga", "6c", 0, 0, 0.4041]], "relaxed_in": "r²SCAN", "before_relaxation": {"source": "a calculated one from the Alexandria database", "space_group": "R-3m", "cell": {"a": 4.52, "c": 24.061}, "sites": [["Y", "3a", 0, 0, 0], ["Mg", "6c", 0, 0, 0.1337], ["Au", "6c", 0, 0, 0.2514], ["Ga", "6c", 0, 0, 0.4023]]}}, "notes_on_the_results": {"notes": ["No lower state came from starting with parallel or opposed spins."]}, "run_times": {"relaxation_and_ground_state": ["The learned potential PET-MAD, first guess at the structure, which DFT may not use (7 atoms): 9 s on 4 vCPUs (AMD EPYC).", "Our DFT code, r²SCAN single point, 7 runs: from 7 s (7 atoms, 256 k-points, light settings) to 25 s (14 atoms, 128 k-points, spin-polarised, light settings) on 4 vCPUs (AMD EPYC), summing to 89 s.", "Our DFT code, r²SCAN single point, 2 runs (14 atoms, 128 k-points, spin-polarised, light settings): 12 to 13 s each on 16 vCPUs.", "Our DFT code, r²SCAN relaxation (7 atoms, 338 k-points, 6 steps): 21 s on 4 vCPUs (AMD EPYC).", "Our DFT code, r²SCAN single point with band energies (7 atoms, 392 k-points, bands at 180 k-points): 27 s on 4 vCPUs (Intel Xeon).", "Our DFT code, r²SCAN single point with density of states (7 atoms, 196 k-points, 1,568-point k-mesh for the density of states): 14 s on 4 vCPUs (AMD EPYC).", "Our DFT code, r²SCAN+SOC single point with density of states (7 atoms, 196 k-points, 1,568-point k-mesh for the density of states): 19 s on 16 vCPUs (AMD EPYC).", "Together these used 22 vCPU-minutes."]}}